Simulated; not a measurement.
{"formula": "CoIr6B3", "space_group": "P2_1/m", "property": "orbital make-up of the electronic states", "method": {"name": "r²SCAN, with Löwdin's projections of the states", "program": "our DFT code", "known_error": "In our tests on 61 crystals, our DFT code and VASP agreed within 0.05 eV on a centre and 1 point on a share nine times in ten, but another choice of orbitals often changes a share by 10 to 60% of itself, and typically moves a centre by 0.1 eV, or by 0.3 for an early metal's d and 0.7 for a metal's p."}, "notes": ["Our DFT code projects the states on free atoms' orbitals, made orthogonal by Löwdin's method, and our own script averages over energy, so counts and shares are approximate.", "A shell's centre is the mean energy of the middle 80% of its filled states, over all its element's atoms, and its marks are the means around their 10% and 90% points. Its count includes its share of the bonds, so a formally empty shell has one too.", "Energies are from the Fermi level, and states are counted down to −12 eV, or −17 for B 2p. A shell may have gaps between its marks, so its centre is a mean and needn't be a level. Weight in a distant band can pull a mark far out, and the centre too.", "Densities of states are of both spins, and are converged to about 5%, except beside narrow peaks and in dips. Those at the Fermi level are averaged over about 0.1 eV, so beside a steep edge they take in its tail.", "The rest of the states lies in shells that aren't named, such as most elements' outer s, or in no orbital, as between the atoms. Most metals' empty p shells aren't projected on, so their neighbours' counts and shares take in part of that weight.", "These states are calculated without spin–orbit coupling, which would split Ir 5d.", "The remaining notes are on the crystal's structure and ground state.", "r²SCAN puts the magnetic metals Cr, Fe and Co too low in energy beside many of their compounds, so one that has been made can seem unstable, most of all where that element is among its competing phases.", "r²SCAN can give a metal moments that are too large, or that the real one lacks, and can choose the wrong order."], "caution": "The crystal's structure or ground state is in some doubt; see the notes after the results.", "structure": {"cell": {"a": 9.524, "b": 2.775, "c": 9.951, "beta": 113.87}, "sites": [["Co", "2e", 0.0345, 0.25, 0.4016], ["Ir", "2e", 0.2181, 0.25, 0.6911], ["Ir", "2e", 0.3884, 0.25, 0.3069], ["Ir", "2e", 0.5314, 0.25, 0.8951], ["Ir", "2e", 0.7036, 0.25, 0.5131], ["Ir", "2e", 0.8475, 0.25, 0.0821], ["Ir", "2e", 0.8896, 0.25, 0.8019], ["B", "2e", 0.2134, 0.25, 0.0932], ["B", "2e", 0.4233, 0.25, 0.6504], ["B", "2e", 0.6554, 0.25, 0.1369]], "relaxed_in": "r²SCAN", "starting_structure": "a calculated one from the Alexandria database"}, "values": {"filled_shells": {"Co 3d": {"electrons_per_atom": 7.6, "centre_eV": -2.67, "lower_mark_eV": -4.8, "upper_mark_eV": -0.7}, "Ir 5d": {"electrons_per_atom": 7.8, "centre_eV": -3.98, "lower_mark_eV": -7.2, "upper_mark_eV": -1.1}, "B 2p": {"electrons_per_atom": 2.5, "centre_eV": -5.48, "lower_mark_eV": -8.6, "upper_mark_eV": -1.9}}, "states_at_the_fermi_level_per_eV_per_atom": 0.42, "mean_states_per_eV_per_atom_in_ranges_from_the_fermi_level": {"−1.5 to 0 eV": 0.65, "−0.3 to 0 eV": 0.39, "0 to 0.3 eV": 0.54, "0 to 1.5 eV": 0.55}, "shares_at_the_fermi_level_percent": {"Ir 5d": 74, "Co 3d": 13, "B 2p": 5, "the rest": 7}, "states_at_the_fermi_level_per_eV_per_atom_of_its_element": {"Co 3d": 0.57, "Ir 5d": 0.52, "B 2p": 0.075}}, "ground_state": {"method": "r²SCAN", "program": "our DFT code", "energy_above_hull_meV_per_atom": 24, "magnetic_order": "ferromagnetic", "kind_of_order_is_decided_in_this_method": false}, "notes_on_the_results": {"notes": ["Within 1.5 eV of the Fermi level the density of states, per eV and atom and averaged over about 0.1 eV, is highest (0.85) at −1.10 eV. Within 1.5 eV of the Fermi level it is lowest (0.38) at −0.10 eV.", "The remaining notes are on the crystal's structure and ground state.", "The magnetic order is undecided, since the lowest states are too close to rank with confidence."]}, "run_times": {"this_property": ["Our DFT code, r²SCAN single point with density of states (20 atoms, 208 k-points, 1,536-point k-mesh for the density of states, spin-polarised): 6.9 min on 16 vCPUs (Intel Xeon)."]}}